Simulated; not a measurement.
{"formula": "Ga2Te3", "space_group": "Cc", "property": "point defect", "of": {"defect": "Sn on Ga's site", "site": ["Ga", "4a", 0.0283, 0.2497, 0.5032]}, "method": {"name": "DD-RSH-CAM supercell at one k-point, with the atoms held where r²SCAN+rVV10 left them after a search in PBEsol, and corrected for its size", "program": "VASP 6.6.1, with our DFT code for the band gap and the permittivities, and pydefect 0.10.1 for the correction", "known_error": "Seventeen donors' levels were 0.19 eV from measured ones on average, but the six deeper than 0.1 eV were 0.4 off and the worst 1.7."}, "notes": ["Charges from +1 to −1 were calculated, in a supercell of 50 atoms whose images lie 11.7 Å apart. There, at one mean-value k-point, away from Γ, VASP relaxed twelve defect structures with PBEsol, and then, with r²SCAN+rVV10, the best at each charge that the defect held. A relaxation stops, often at its first step in the second functional, once it is predicted to gain under 4 meV more in the first or 8 meV in the second, and that gain is counted. One that runs out of steps may have up to 50 meV left. The size correction (after Kumagai and Oba) uses a static permittivity of 12.0 to 15.3 by axis. Of two sites it is on the one that is lowest at a charge of +1, by 0.13 eV in PBEsol. Its other charges were started only there, and on another site its levels may differ.", "Only the nearest neighbours are listed, so longer bonds may be left out.", "The remaining notes are on the crystal's structure and ground state.", "Without spin–orbit coupling, a narrow gap in r²SCAN+rVV10 of a compound of Sb, Te, Hg or Tl can be too wide as well as too narrow.", "With spin–orbit coupling a gap in r²SCAN+rVV10 is usually too narrow, so it needn't be nearer the real one than the gap without."], "caution": "Some of these results are doubtful; see the notes after them.", "structure": {"cell": {"a": 7.231, "b": 12.634, "c": 7.21, "beta": 108.83}, "sites": [["Ga", "4a", 0, 0.0866, 0], ["Ga", "4a", 0.0283, 0.2497, 0.5032], ["Te", "4a", 0.1275, 0.4176, 0.3581], ["Te", "4a", 0.1384, 0.2637, 0.8915], ["Te", "4a", 0.1697, 0.0772, 0.3873]], "relaxed_in": "r²SCAN+rVV10", "starting_structure": "a calculated one from the Materials Project"}, "values": {"host_band_gap_eV": 1.49, "stable_charges": [1, 0, -1], "transition_levels": [{"charges": "+1/0", "above_valence_band_eV": 0.92, "below_conduction_band_eV": 0.57}, {"charges": "0/-1", "above_valence_band_eV": 0.93, "below_conduction_band_eV": 0.56}]}, "ground_state": {"method": "r²SCAN+rVV10", "program": "our DFT code", "energy_above_hull_meV_per_atom": 0, "magnetic_order": "none"}, "notes_on_the_results": {"notes": ["VASP then ran DD-RSH-CAM on three of the defect's structures and on the perfect cell, with the atoms held. Those are the states that were stable in r²SCAN or might become so, and the hybrid hasn't tested any other charge. The valence-band top is the perfect cell's highest level, moved by r²SCAN's step from its k-point to the true top, and the gap of 1.5 eV is DD-RSH-CAM's by our DFT code. These values leave out spin–orbit coupling, which narrows the ground state's gap by 0.16 eV. DD-RSH-CAM's share of exact exchange falls from 100% at short range to 10% at long range, which is the inverse of the crystal's electronic permittivity, and is half way between at 0.4 Å.", "As the Fermi level rises through the gap, the defect's charge goes from +1 to 0, then −1. (+1/0) lies 0.92 eV above the valence-band top and 0.57 eV below the conduction-band bottom. (0/−1) lies 0.93 eV above the valence-band top and 0.56 eV below the conduction-band bottom.", "Counting from the valence-band top, the study from r²SCAN+rVV10's energies, in HSE06's gap of 1.3 eV, has (+1/0) at 0.76 eV; (0/−1) at 0.82 eV. That puts (+1/0) 0.59 eV and (0/−1) 0.53 eV below HSE06's conduction-band bottom.", "At a charge of +1, it has 4 Te at 2.74 to 2.84 Å, where Ga had 4 Te at 2.57 to 2.68 Å. At a charge of 0, with one unpaired electron and 82% of the atoms' spin on four Te and one Sn, it has 4 Te at 2.82 to 2.95 Å, where Ga had 4 Te at 2.57 to 2.68 Å. At a charge of −1, it has 4 Te at 2.87 to 3.04 Å, where Ga had 4 Te at 2.57 to 2.68 Å, and lies 0.6 Å off the site.", "The charge 0 is stable by only 0.01 eV, which is within this method's error, so it may not be stable at all."]}, "run_times": {"this_property": ["Our DFT code, r²SCAN DFPT permittivity and Born charges with their ground state (10 atoms, 80 k-points, 6×6×6 k-mesh for the density and further k-points of its own for the field's response): 3.3 min on 16 vCPUs (AMD EPYC).", "Our DFT code, RPA@r²SCAN dielectric matrix at one q-point with its ground state (10 atoms, 3 k-points, 1,300 empty bands, 150 eV screening cutoff): 48 s on 16 vCPUs (AMD EPYC).", "Our DFT code, DD-RSH-CAM single point (10 atoms, 60 k-points): 4.8 min on 16 vCPUs (AMD EPYC).", "Our DFT code, DD-RSH-CAM's screened stand-in single point with band energies (10 atoms, 60 k-points, bands at 5 k-points): 5.0 min on 16 vCPUs (AMD EPYC).", "Our DFT code, r²SCAN single point, 2 runs (10 atoms): 14 s (36 k-points) and 27 s (5×5×5 k-mesh) on 4 vCPUs (AMD EPYC).", "Our DFT code, r²SCAN single point with band energies (10 atoms, 36 k-points, bands at 79 k-points): 18 s on 16 vCPUs (AMD EPYC).", "Our DFT code, r²SCAN single point with band energies, 3 runs (10 atoms): from 18 s (4×4×4 k-mesh, bands at 4 k-points) to 26 s (36 k-points, bands at 46 k-points) on 4 vCPUs (AMD EPYC), summing to 68 s.", "Our DFT code, HSE06 single point with band energies (10 atoms, 60 k-points, bands at 5 k-points): 5.0 min on 16 vCPUs (AMD EPYC).", "Our DFT code, r²SCAN DFPT Γ-point phonons, permittivity and Born charges with their ground state (10 atoms, 80 k-points, 6×6×6 k-mesh for the density and further k-points of its own for the field's response): 3.9 min on 16 vCPUs (AMD EPYC).", "pydefect, finite-size charge corrections, 13 runs: 2 to 3 s each on 4 vCPUs (AMD EPYC), summing to 35 s.", "Its runs, timed or not, include those on the perfect crystal, and the semilocal search for the defect's structures."]}}